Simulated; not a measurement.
{"formula": "Mg(HSO4)2", "space_group": "P2_1/c", "property": "lattice thermal conductivity", "of": {"temperature_K": 600}, "method": {"name": "the phonons' Boltzmann equation with three-phonon, four-phonon and isotope scattering, and wave-like tunnelling between branches, on forces from r²SCAN", "program": "The DFT code, phono3py 4.13 and FourPhonon 1.3, with our own scripts for the force constants", "known_error": "In our tests near 300 K, some in PBEsol, crystals that were too anharmonic for this method or had imaginary modes came out at 0.3 to 4 times the measured value."}, "notes": ["An element's sites are numbered in the order in which the structure lists them.", "Wavevectors q are in the reciprocal axes of the conventional cell.", "The remaining notes are on the crystal's structure and ground state.", "The gap in r²SCAN is typically 20 to 30% too narrow, by our tests."], "caution": "Some of these results are doubtful; see the notes after them.", "structure": {"cell": {"a": 4.936, "b": 8.269, "c": 8.075, "beta": 117.33}, "sites": [["Mg", "2a", 0, 0, 0], ["H", "4e", 0.4295, -0.0213, 0.6432], ["S", "4e", 0.3333, 0.1758, 0.772], ["O", "4e", 0.0848, 0.1182, 0.8048], ["O", "4e", 0.2914, 0.1551, 0.2111], ["O", "4e", 0.3217, 0.0831, 0.6004], ["O", "4e", 0.3679, 0.6502, 0.5701]], "relaxed_in": "r²SCAN", "starting_structure": "a measured one from the Crystallography Open Database"}, "values": {"conductivity_W_per_m_K": null}, "ground_state": {"method": "r²SCAN", "program": "dft", "energy_above_hull_meV_per_atom": 0, "magnetic_order": "none"}, "notes_on_the_results": {"notes": ["The conductivity isn't settled, since the calculation gives its phonons a mean width of 38.9% of their frequencies, counting none as over 100%, which is too wide for the method, whose limit is 8%. That width may be the method's error, since the crystal has stiff bonds, with phonons up to 3357 cm⁻¹, and where such bonds swing, as in a molecular ion, this method can overstate four-phonon scattering. Without four-phonon scattering, whose calculated rates are unsure once they are so high, the mean width would be 5.7%. The fitted force constants give no imaginary phonon.", "The solution itself came to 1.69 W/(m K), as a mean over directions. That and the figures below may be far off, and count as no values. In our tests, crystals that were too anharmonic mostly came out at 0.4 to 0.9 times their measured conductivities, but CuI at 4 times. The force constants were fitted to the forces in 70 randomly displaced supercells, with Born charges found by perturbation theory with r²SCAN.", "By direction, the solution came to 1.60 W/(m K) along a, 2.21 along b and 1.22 along c, and its principal values are 1.21, 1.65 and 2.21. The lowest lies 8° from c.", "The heat capacity is 2.90 MJ/(m³ K). In displacements as large as classical thermal motion's, the cubic forces are 20% of the harmonic ones. The strongest bonds set that figure, which says little of a loosely held atom. Over all the modes, most of which carry little heat, the phonons' widths are on average 38.9% of their frequencies, and would be 5.7% without four-phonon scattering. Four-phonon collisions make 63% of the scattering of those that carry the heat.", "Half of the heat is carried by phonons below 53 cm⁻¹, and nine tenths below 226, in a spectrum that reaches 3357 and whose widest gap runs from 1367 to 3289. Half is carried by free paths of over 3.2 nm, in modes that hold 0.46% of the heat capacity. Half is carried by phonons that are faster than 2.7 km/s, and half by those that live longer than 0.99 ps. These medians follow whichever modes still carry the heat, so more scattering can raise them.", "By frequency, in steps of 50 cm⁻¹ from zero, the shares of the heat are 47, 30, 7, 4, 3, 0, 2 and 1%, with 5% above 400. By branch, counted from the lowest at each wavevector, the first 6 carry 26, 31, 14, 2, 3 and 2%, and the other 72 together 22%.", "These are the 8 modes with the largest shares of the heat on this mesh of 225 wavevectors, each with its number of equivalent wavevectors, its frequency, speed and lifetime, and their joint share: branch 1 at q = (1/9, 0, −1/5), ×2, 28 cm⁻¹, 2.8 km/s, 6.7 ps, 4.2%; branch 2 at q = (1/9, 1/5, 0), ×4, 38 cm⁻¹, 3.2 km/s, 3.0 ps, 4.0%; branch 2 at q = (1/9, 0, 0), ×2, 32 cm⁻¹, 3.7 km/s, 4.0 ps, 4.0%; branch 2 at q = (1/9, 0, −1/5), ×2, 32 cm⁻¹, 3.4 km/s, 4.4 ps, 3.9%; branch 1 at q = (1/9, 0, 0), ×2, 22 cm⁻¹, 2.6 km/s, 5.7 ps, 3.0%; branch 3 at q = (1/9, 0, −1/5), ×2, 44 cm⁻¹, 4.5 km/s, 1.8 ps, 2.8%; branch 2 at q = (1/9, 1/5, −1/5), ×4, 39 cm⁻¹, 3.1 km/s, 2.0 ps, 2.6%; branch 1 at q = (0, 0, 1/5), ×2, 26 cm⁻¹, 2.9 km/s, 3.8 ps, 2.6%. The modes nearest Γ also stand for the longer waves that the mesh misses, so their shares, and those of the lowest frequencies, depend on the mesh. The four-phonon rates are sampled at random, so the lifetime and share of a mode that is scattered mostly that way can be far off.", "It would be 50% higher without four-phonon scattering, the same with one isotope of each element, and the same by relaxation times, which treat every collision as resisting the flow. Tunnelling between modes gives 82% of it, or 1.4 W/(m K), which is left out of the shares of the heat above. Our own correction for the longest sound waves, which phono3py's mesh samples poorly, gives 3% of the conductivity. In grains of 100 nm, whose walls scatter every phonon, it is 1.67 W/(m K), or 99% as much. That includes 1.4 W/(m K) of tunnelling, which was calculated again with the walls' scattering added to the modes' widths. Of the heat in those grains, tunnelling aside, half is carried below 54 cm⁻¹ and nine tenths below 233, and the lowest three branches carry 70%. With tunnelling, the conductivity within such a grain is 1.57 W/(m K) along a, 2.19 along b and 1.20 along c. Tunnelling isn't calculated again for the mean values without four-phonon scattering and with one isotope of each element, but is held at 1.4 W/(m K).", "By the fitted force constants, the lowest optical mode at Γ is 62 cm⁻¹, with 69% of its kinetic energy on O (23% on O1 and 21% on O2) and 31% on S; and the lowest mode of the waves that double the cell, at q = (0, 1/2, 0), is 57 cm⁻¹, with 65% of its kinetic energy on O (23% on O3 and 23% on O1) and 26% on S. A mode can be low because its atoms are heavy, so these shares needn't show which atom is held most loosely.", "At 600 K its phonons are strongly damped. Heat then also shifts their frequencies, which is left out, and can change the value by a third or more. The widths and the four-phonon share may be too high, and the conductivity too low, since the crystal has stiff bonds, with phonons up to 3357 cm⁻¹, and where such bonds swing, as in a molecular ion, this method can overstate four-phonon scattering. Hydrogen's zero-point motion is large, and its effect on the force constants is left out. In our test, r²SCAN gave LiH 1.5 times its measured conductivity, and NaH 3 times a pressed pellet's.", "A separate calculation of its harmonic spectrum, by frozen waves, found no imaginary mode at its own wavevectors."]}, "run_times": {"this_property": ["Drawing of randomly displaced supercells: 2 s on 4 vCPUs (AMD EPYC).", "r²SCAN single point, 74 runs: from 6 s (78 atoms, 6 k-points) to 23 s (130 atoms, 6 k-points) on 16 vCPUs (AMD EPYC), summing to 13 min.", "r²SCAN DFPT permittivity and Born charges with their ground state (26 atoms, 36 k-points, further k-points of its own for the field's response): 15 s on 16 vCPUs (AMD EPYC).", "phono3py and FourPhonon, phonon Boltzmann transport with three-phonon scattering and randomly sampled four-phonon processes, after a fit of force constants to given forces (26 atoms, 225 three-phonon q-points): 10 min on 16 vCPUs (AMD EPYC).", "Together these used 6.3 vCPU-hours."]}}